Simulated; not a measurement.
{"film": "amorphous InGaZnO₄ of low density (4.75 g/cm³)", "defect": "one added H", "method": "Plane-wave PAW DFT in VASP 6.6.1, with the potentials In_d, Ga_d_GW, Zn, O and H, at 450 eV, in a periodic amorphous cell of about 72 metal atoms, made self-consistent at the one k-point (¼, ¼, ¼). Each run begins with a rough one in PBEsol, which in a charged cell gives a BRMIX warning, as it starts from neutral atoms. Every run is a single point at a structure that r²SCAN relaxed in our DFT code, in a cell that a learned potential had quenched. A defect's structure is a minimum from a search about one site. It needn't be the lowest there, nor its charge the stable one. The cell has one defect for about 100 O, and a uniform background cancels any charge. Its O are matched to the perfect film's by the least movement, which also names any vacant site, and a distance from the defect is from the nearest of that site and its H. The O K edge is the absorption of X-rays by one O's 1s electron, in the dipole approximation, as the mean of three polarisations. The cell is made self-consistent, without spin, with a whole 1s electron or half of one taken from that O and from the cell, in the meta-GGA r²SCAN or LAK. With that density held, the empty levels are found at four special k-points. A line's energy is its level, plus the cost in total energy of the whole hole in the same functional, plus one constant for each method, which puts crystalline ZnO's highest peak at 537.6 eV, the median of seven published spectra, which span 1.1 eV. Lines are Gaussians, 1 eV wide at half height, and there are no vibrations or excitations of a second electron. Everything is for 528 to 548 eV. The edge is where the cross-section first reaches 0.25 Mb, the mean energy is weighted by it, and a peak is a maximum that stands out by 3% of the highest. An initial-state shift is the depth of r²SCAN's 1s level with no hole, less the mean in the perfect cell. For that, the levels of the half of the atoms that lie furthest from the defect are aligned with the perfect cell's. The O is the hydroxyl's, or at a vacancy the one within 4 Å whose level the vacancy changes most, up or down. It's compared with the O at the same site of the perfect film. A film's spectrum would be the mean over all its O. The initial-state shifts aren't corrected for the charged defect's periodic images or background. In, Ga and Zn count as bonded to O within 2.65, 2.35 and 2.5 Å, and to H within 2.45, 2.2 and 2.25, and H to O within 1.3.", "film's_making": "The film is modelled by 8 cubic, periodic and stoichiometric cells of 168 atoms, with no surface and no hydrogen of their own. A learned potential cooled each from a melt, at 10 K/ps from 1,900 to 700 K, in a swollen box that it then released, which left it less dense, with wider voids. r²SCAN relaxed the cells to zero pressure, though a cube keeps a shear stress of about 1 GPa, and aged them: it put a vacancy (neutral, and +2) or a proton at each O, or a hydride beside each metal atom, relaxed, undid that and relaxed again, and kept any form that was over 0.04 eV lower with no O–O or metal–metal bond. A wider search can still find lower ones. A sputtered or ALD film isn't made so, and its structure may differ.", "known_errors": "At three sites in r²SCAN with a whole hole, a 3×3×3 mesh in place of the four k-points changed the cross-section by 1% on average, and moved the edge and peaks by at most 0.1 eV, though a faint peak can come or go. No larger cell was tried, and no second code has repeated a spectrum.", "lab_check": "Six measured peaks of crystalline β-Ga₂O₃, In₂O₃ and Mg(OH)₂ were compared with our nearest ones. On the scale that we had fixed beforehand, from the highest peaks of ZnO and MgO, r²SCAN's with a whole hole were 1.0 eV off on average, or 30% of the peaks' spacing, which misses our bar of 15%. That matched different peaks of MgO, so after seeing the spectra we set the scale here on ZnO alone. On it the miss is 0.5 eV (15%) with a whole hole in either functional, which is no fresh test. Half a hole does as well on the oxides, but gives no separate first peak in the hydroxide. The heights weren't checked, and we found no measured spectrum of a film like these or of a defect.", "series": "O K edges: added H atoms in amorphous InGaZnO₄ of low density (4.75 g/cm³)", "cell": {"name": "cell 8, site 114", "atoms_with_no_defect": "In24 Ga24 Zn24 O96", "side_Å": 13.98, "film's_density_g/cm³": 4.75}, "charge": "+1", "hydrogen_is": "a hydroxyl", "atoms_within_4_Å_of_the_defect_or_described_below,_by_their_numbers_in_this_cell,_xyz_in_Å": "H 168: 0.00 0.00 0.00; O 147: -0.73 0.03 -0.68; O 93: 1.21 0.22 1.14; In 17: -0.36 -2.13 -1.32; In 10: 0.81 2.26 0.83; O 80: 0.24 -2.43 0.74; Zn 71: 0.00 -0.80 2.44; In 7: 0.32 0.96 -2.45; In 22: -2.47 0.97 0.25; O 150: -1.18 2.32 1.31; O 138: -2.01 -0.07 2.12; O 98: 0.87 -1.05 -2.59; O 156: 1.26 2.37 -1.24; Ga 27: 3.03 -0.03 1.42; Ga 32: -1.44 1.52 2.96; Ga 45: 1.98 -3.07 0.71; O 121: -1.37 2.20 -2.71; O 114: 3.28 -1.73 0.63; O 95: 0.04 0.83 3.70; O 160: -3.78 -0.46 -0.33; O 118: -2.36 -2.53 -1.69", "O": "atom 147", "is": "a hydroxyl's O", "neighbours_(and_how_many_O_each_metal_has)": "In at 2.18 Å (5 O), In at 2.26 Å (5 O), In at 2.28 Å (5 O); H at 0.999 Å", "from_the_defect_Å": 1.0, "in_the_perfect_film": "In at 2.07 Å (5 O), In at 2.12 Å (5 O), In at 2.16 Å (5 O)", "moved_from_there_Å": 0.17, "initial-state_shift_in_r²SCAN_eV": 1.2, "of_which_the_change_from_the_perfect_film_eV": 1.62, "absorption_in_the_perfect_film": {"cross-section_in_Mb_at_every_0.5_eV_from_528_eV": {"r²SCAN, whole hole": "0.00 0.00 0.00 0.00 0.00 0.03 0.12 0.33 0.65 0.91 0.94 0.82 0.66 0.65 0.68 0.68 0.67 0.61 0.58 0.62 0.70 0.76 0.75 0.69 0.58 0.53 0.50 0.45 0.45 0.42 0.36 0.31 0.29 0.30 0.30 0.28 0.28 0.30 0.32 0.33 0.31", "r²SCAN, half a hole": "0.00 0.00 0.00 0.00 0.02 0.07 0.17 0.36 0.62 0.81 0.93 0.84 0.74 0.81 0.84 0.81 0.73 0.66 0.67 0.71 0.83 0.95 0.94 0.85 0.79 0.74 0.64 0.61 0.59 0.51 0.42 0.38 0.38 0.37 0.33 0.31 0.33 0.35 0.36 0.34 0.34", "LAK, whole hole": "0.00 0.00 0.00 0.00 0.01 0.05 0.15 0.36 0.64 0.84 0.90 0.84 0.73 0.71 0.68 0.63 0.59 0.54 0.55 0.62 0.68 0.72 0.72 0.65 0.56 0.54 0.49 0.44 0.45 0.41 0.35 0.31 0.31 0.31 0.29 0.27 0.27 0.29 0.32 0.31 0.30"}, "peaks_in_eV_(and_Mb)": {"r²SCAN, whole hole": "532.8 (0.95), 535.6 (0.68), 538.7 (0.76)", "r²SCAN, half a hole": "533.0 (0.93), 534.9 (0.84), 538.7 (0.96)", "LAK, whole hole": "533.0 (0.90), 538.8 (0.73)"}, "edge_eV": {"r²SCAN, whole hole": 531.35, "r²SCAN, half a hole": 531.26, "LAK, whole hole": 531.27}, "mean_energy_eV": {"r²SCAN, whole hole": 538.16, "r²SCAN, half a hole": 538.36, "LAK, whole hole": 538.12}}, "absorption_with_the_defect": {"cross-section_in_Mb_at_every_0.5_eV_from_528_eV": {"r²SCAN, whole hole": "0.00 0.00 0.00 0.00 0.00 0.00 0.00 0.00 0.00 0.02 0.12 0.36 0.65 0.80 0.76 0.66 0.65 0.82 1.06 1.15 1.16 1.22 1.18 1.07 0.95 0.82 0.78 0.71 0.54 0.44 0.41 0.38 0.39 0.39 0.35 0.31 0.29 0.29 0.28 0.28 0.29", "r²SCAN, half a hole": "0.00 0.00 0.00 0.00 0.00 0.00 0.00 0.00 0.01 0.06 0.17 0.37 0.57 0.67 0.68 0.60 0.58 0.70 0.77 0.78 0.82 0.91 1.11 1.35 1.32 1.19 1.21 1.15 0.98 0.81 0.65 0.58 0.56 0.51 0.44 0.40 0.39 0.37 0.33 0.32 0.35", "LAK, whole hole": "0.00 0.00 0.00 0.00 0.00 0.00 0.00 0.00 0.00 0.02 0.11 0.31 0.56 0.73 0.75 0.71 0.71 0.86 1.07 1.14 1.13 1.18 1.16 1.04 0.90 0.80 0.78 0.71 0.53 0.45 0.43 0.39 0.40 0.40 0.35 0.30 0.29 0.29 0.28 0.26 0.28"}, "peaks_in_eV_(and_Mb)": {"r²SCAN, whole hole": "534.6 (0.81), 538.6 (1.23)", "r²SCAN, half a hole": "534.8 (0.68), 539.7 (1.38)", "LAK, whole hole": "534.8 (0.75), 538.7 (1.20)"}, "edge_eV": {"r²SCAN, whole hole": 533.31, "r²SCAN, half a hole": 533.23, "LAK, whole hole": 533.37}, "mean_energy_eV": {"r²SCAN, whole hole": 539.33, "r²SCAN, half a hole": 540.01, "LAK, whole hole": 539.36}}, "change_from_the_perfect_film_eV": {"edge": {"r²SCAN, whole hole": 1.96, "r²SCAN, half a hole": 1.97, "LAK, whole hole": 2.09}, "mean energy": {"r²SCAN, whole hole": 1.17, "r²SCAN, half a hole": 1.65, "LAK, whole hole": 1.24}}, "run_times": ["r²SCAN ground state, with core levels and field gradients, in VASP, 2 runs (168 to 169 atoms): 858 to 868 s each on 16 vCPUs (AMD EPYC).", "r²SCAN single point with a core hole, and its absorption at that density, in VASP, 2 runs (168 to 169 atoms): 3,313 to 5,695 s each on 16 vCPUs (AMD EPYC, Intel Xeon).", "r²SCAN single point with half a core hole, and its absorption at that density, in VASP, 2 runs (168 to 169 atoms): 3,788 to 4,246 s each on 16 vCPUs (Intel Xeon).", "LAK single point with a core hole, and its absorption at that density, in VASP, 2 runs (168 to 169 atoms): 2,141 to 3,540 s each on 16 vCPUs (AMD EPYC, Intel Xeon).", "LAK ground state, with core levels and field gradients, in VASP, 2 runs (168 to 169 atoms): 1,299 to 1,357 s each on 16 vCPUs (AMD EPYC)."]}